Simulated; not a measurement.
{"formula": "Ag2Hg2Te3O12", "space_group": "P2_1/c", "property": "band gap", "method": {"name": "HSE06, without phonons or spin–orbit coupling, but for the values that name the coupling", "program": "dft", "known_error": "In our tests on 80 compounds of Cu or Ag, HSE06 missed the measured gap by 0.35 eV on average, and was usually too narrow."}, "notes": ["The change that spin–orbit coupling makes to the gap is from HSE06 made self-consistent with it."], "caution": "The crystal's structure or ground state is in some doubt; see the notes after the results.", "structure": {"cell": {"a": 6.496, "b": 6.185, "c": 14.323, "beta": 113.15}, "sites": [["Ag", "4e", 0.1017, 0.1365, 0.2923], ["Hg", "4e", 0.2965, 0.5438, 0.1008], ["Te", "2a", 0, 0, 0], ["Te", "4e", 0.4081, 0.5951, 0.3933], ["O", "4e", -0.0025, 0.218, 0.4433], ["O", "4e", 0.1183, 0.6311, 0.4065], ["O", "4e", 0.2623, 0.0324, 0.7674], ["O", "4e", 0.2924, 0.061, 0.108], ["O", "4e", 0.3983, 0.614, 0.8513], ["O", "4e", 0.449, 0.1865, 0.9626]], "relaxed_in": "r²SCAN", "starting_structure": "a measured one from the Crystallography Open Database"}, "values": {"band_gap_eV": 1.6, "gap_type": "direct", "valence_top_at": "Γ", "conduction_bottom_at": "Γ", "least_direct_gap_eV": 1.6, "band_gap_with_spin_orbit_eV": 1.55, "least_direct_gap_with_spin_orbit_eV": 1.55}, "ground_state": {"method": "r²SCAN", "program": "dft", "energy_above_hull_meV_per_atom": 0, "band_gap_eV": 0.55, "band_gap_with_spin_orbit_eV": 0.5, "magnetic_order": "none"}, "notes_on_the_results": {"notes": ["The coupling changes the ground state's gap by at most a third, and on average narrows its direct gaps by under a third of the least one, so the bands are taken not to be inverted by it.", "The remaining notes are on the crystal's structure and ground state.", "The ground state's band edges weren't searched for again with spin–orbit coupling, so its gap with that may be too wide."]}, "run_times": {"this_property": ["HSE06 single point with band energies (38 atoms, 36 k-points, bands at 4 k-points): 66 s on 32 vCPUs (AMD EPYC).", "HSE06 single point with band energies, 2 runs (38 atoms): 34 s (8 k-points, bands at 4 k-points) and 51 s (18 k-points, bands at 6 k-points) on 16 vCPUs (AMD EPYC).", "HSE06+SOC single point (38 atoms, 18 k-points): 2.5 min on 32 vCPUs (AMD EPYC).", "Together these used 2.3 vCPU-hours."]}}